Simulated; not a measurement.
{"formula": "Rh4Sn5", "space_group": "Fmmm", "property": "Bader charges", "method": {"name": "r²SCAN, with Bader's analysis of the density", "program": "our DFT code", "known_error": "In our tests on over 100 crystals, our DFT code's and VASP's mean charges of an element differed by 0.01 e in the median, and by about 0.3 e at most, in perchlorates, where our DFT code's match a calculation with all the electrons."}, "notes": ["Sites are numbered by element in the order of the structure's list, and are given only where an element's atoms differ by 0.05 e or more.", "A Bader charge is not an oxidation state: in a salt it's usually smaller, and in an alloy it also counts how the atoms share the space.", "Our own script averages the atoms' charges, and gives any maximum of the density on a bond between two like atoms of a non-metal or metalloid to those atoms.", "Electrons between the atoms, as in an electride, count as an atom's unless the density has a maximum there.", "The values leave out spin–orbit coupling."], "caution": "The crystal's structure or ground state is in some doubt; see the notes after the results.", "values": {"mean_charges_e": {"Rh": -0.66, "Sn": 0.53}, "charges_of_unlike_sites_e": {"Rh1": -0.79, "Rh2": -0.6, "Rh3": -0.62, "Sn1": 0.64, "Sn2": 0.27, "Sn3": 0.59, "Sn4": 0.56}, "mean_basin_volumes_Å3": {"Rh": 18.2, "Sn": 20.5}}, "structure": {"cell": {"a": 5.661, "b": 9.632, "c": 25.737}, "sites": [["Rh", "8f", 0.25, 0.25, 0.25], ["Rh", "8i", 0, 0, 0.0855], ["Rh", "16j", 0.25, 0.25, 0.0815], ["Sn", "8h", 0, 0.162, 0], ["Sn", "8i", 0, 0, 0.284], ["Sn", "8i", 0, 0, 0.4068], ["Sn", "16m", 0, 0.17, 0.1656]], "relaxed_in": "r²SCAN", "starting_structure": "a calculated one from the Open Quantum Materials Database"}, "ground_state": {"method": "r²SCAN", "program": "our DFT code", "energy_above_hull_meV_per_atom": 44, "magnetic_order": "none"}, "notes_on_the_results": {"notes": ["The remaining notes are on the crystal's structure and ground state.", "Learned potentials relaxed some other structures of this formula and put them higher, and DFT didn't calculate them, so one may still be lower."]}, "run_times": {"this_property": ["Our DFT code, r²SCAN single point with Bader charges (18 atoms, 297 k-points): 41 s on 16 vCPUs (Intel Xeon)."]}}